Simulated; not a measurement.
{"formula": "GdPu2H8", "space_group": "Immm", "property": "plasma frequency and Fermi velocity", "method": {"name": "r²SCAN", "program": "The DFT code and BoltzTraP2 26.3.1", "known_error": "In our tests on 28 metals, its plasma frequencies missed the measured ones by 13% in the median and were mostly too high, most of all in the magnets Fe and FeSn, at 1.7 and 2.6 times the measured."}, "notes": ["BoltzTraP2 interpolated the bands from 1118 irreducible k-points. The sums over the Fermi surface are at 300 K, without spin–orbit coupling. The plasma frequency is Drude's, unscreened. All electrons are taken to have one mean free path λ, which isn't calculated. Correlations that make electrons heavier are left out.", "In reality an actinide's 5f bands are much changed by spin–orbit coupling and by correlation, which are left out, so these figures are only a rough guide wherever those bands reach the Fermi level.", "These are the figures of the magnetic order that is given, and can change much with that order.", "The remaining notes are on the crystal's structure and ground state.", "A partly filled 5f shell has several states in r²SCAN, and a calculation can end in one that is up to 0.1 eV per atom above the lowest, with another gap and another ranking of the magnetic orders. In our tests, r²SCAN's volumes for metals with moments on plutonium ran from 6% too small to 10% too large.", "The ground state's moments on plutonium are the spins alone, without the orbital moments that spin–orbit coupling brings. The real moments on plutonium, and their order, may be quite different, and in many such metals they vanish.", "DFT can miss strong correlation in the 5f bands of plutonium, so the real states at the Fermi level may be quite different.", "r²SCAN can give a metal moments that are too large, or that the real one lacks, and can choose the wrong order."], "caution": "Some of these results are doubtful; see the notes after them.", "values": {"plasma_frequency_eV": 1.04, "rms_fermi_velocity_1e5_m_per_s": 1.14, "resistivity_times_mean_free_path_1e-16_ohm_m2": 60.4, "lowest_plasma_frequency_eV": 0.09, "highest_plasma_frequency_eV": 1.38, "resistivity_times_mean_free_path_along_best_axis_1e-16_ohm_m2": 38.6, "resistivity_times_mean_free_path_along_worst_axis_1e-16_ohm_m2": null}, "structure": {"cell": {"a": 3.765, "b": 5.273, "c": 11.261}, "sites": [["Gd", "2a", 0, 0, 0], ["Pu", "4i", 0, 0, 0.3246], ["H", "4h", 0, 0.2339, 0.5], ["H", "4j", 0.5, 0, 0.1729], ["H", "8l", 0, 0.2617, 0.1547]], "relaxed_in": "r²SCAN", "starting_structure": "a guess, made by putting other elements into another crystal's structure, and relaxing or resizing it with learned potentials"}, "ground_state": {"method": "r²SCAN", "program": "dft", "energy_above_hull_meV_per_atom": 7, "magnetic_order": "antiferromagnetic"}, "notes_on_the_results": {"notes": ["The plasma frequency is 1.38 eV along b, 1.14 along a and 0.09 along c, with a root mean square of 1.04. On their own k-mesh, these sums have 0.32 states per eV and atom at the Fermi level.", "The resistivity times λ is 38.6 × 10⁻¹⁶ Ω m² along b, 42.5 along a and 3900 along c, with a harmonic mean of 60.4. A product of over 999 isn't given as a value, since it is only rough, and the k-mesh's noise can make it far too low.", "A plasma frequency under 0.2 eV may be mostly the k-mesh's noise.", "The remaining notes are on the crystal's structure and ground state.", "Spin–orbit coupling takes the ground state's density of states at the Fermi level from 0.30 to 0.41 per eV per atom."]}, "run_times": {"this_property": ["r²SCAN single point with band energies, 8 runs (22 atoms, 480 k-points, spin-polarised): from 1.9 min (bands at 70 k-points) to 5.4 min (bands at 559 k-points) on 16 vCPUs (Intel Xeon), summing to 31 min.", "BoltzTraP2, band interpolation and Boltzmann transport, 4 runs (22 atoms, 16 bands): from 4 s (70 irreducible k-points) to 12 s (1,118 irreducible k-points) on 4 vCPUs (AMD EPYC), summing to 26 s.", "Together these used 8.2 vCPU-hours."]}}